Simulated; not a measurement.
{"formula": "Ca2AgGe2", "space_group": "P4/mbm", "property": "plasma frequency and Fermi velocity", "method": {"name": "r²SCAN", "program": "The DFT code and BoltzTraP2 26.3.1", "known_error": "In our tests on 28 metals, its plasma frequencies missed the measured ones by 13% in the median and were mostly too high, most of all in the magnets Fe and FeSn, at 1.7 and 2.6 times the measured."}, "notes": ["BoltzTraP2 interpolated the bands from 588 irreducible k-points. The sums over the Fermi surface are at 300 K, without spin–orbit coupling. The plasma frequency is Drude's, unscreened. All electrons are taken to have one mean free path λ, which isn't calculated. Correlations that make electrons heavier are left out."], "structure": {"cell": {"a": 7.161, "c": 4.48}, "sites": [["Ca", "4g", 0.1702, 0.6702, 0], ["Ag", "2b", 0, 0, 0.5], ["Ge", "4h", 0.3707, 0.8707, 0.5]], "relaxed_in": "r²SCAN", "starting_structure": "a calculated one from the Alexandria database"}, "values": {"plasma_frequency_eV": 3.63, "rms_fermi_velocity_1e5_m_per_s": 5.48, "resistivity_times_mean_free_path_1e-16_ohm_m2": 22.2, "lowest_plasma_frequency_eV": 2.64, "highest_plasma_frequency_eV": 4.04, "resistivity_times_mean_free_path_along_best_axis_1e-16_ohm_m2": 19.5, "resistivity_times_mean_free_path_along_worst_axis_1e-16_ohm_m2": 31.0}, "ground_state": {"method": "r²SCAN", "program": "dft", "energy_above_hull_meV_per_atom": 88, "magnetic_order": "none"}, "notes_on_the_results": {"notes": ["The plasma frequency is 4.04 eV in the ab plane and 2.64 along c, with a root mean square of 3.63. On their own k-mesh, these sums have 0.39 states per eV and atom at the Fermi level.", "The resistivity times λ is 19.5 × 10⁻¹⁶ Ω m² in the ab plane and 31.0 along c, with a harmonic mean of 22.2.", "The remaining notes are on the crystal's structure and ground state.", "Another structure of this formula, one from Alexandria in space group C2/m, lies 78 meV per atom below the crystal."]}, "run_times": {"this_property": ["r²SCAN single point with band energies (10 atoms, 192 k-points, bands at 48 k-points): 20 s on 4 vCPUs (Intel Xeon).", "r²SCAN single point with band energies, 6 runs (10 atoms, 192 k-points): from 10 s to 32 s (both of those: bands at 320 k-points) on 16 vCPUs, summing to 86 s.", "BoltzTraP2, band interpolation and Boltzmann transport, 4 runs (10 atoms, 6 bands): from 3 s (48 irreducible k-points) to 6 s (588 irreducible k-points) on 4 vCPUs (AMD EPYC), summing to 17 s.", "Together these used 25 vCPU-minutes."]}}